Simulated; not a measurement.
{"formula": "Ca8N4Se", "space_group": "F-43m", "property": "Pockels effect", "method": {"name": "r²SCAN perturbation theory for χ⁽²⁾, the Raman tensors, the Born charges and the vibrations at Γ, in a clamped cell at 0 K and at low optical frequency", "program": "The DFT code, with our own scripts for combining those by Veithen, Gonze and Ghosez's formula", "known_error": "In our tests on three crystals whose gaps in r²SCAN are under 1.5 eV, CdSe's r was 0.9 times the measured one, GaAs's 1.4 times, and CuCl's had the wrong sign."}, "notes": ["r is in Voigt's notation, with x, y and z along a, b and c. Symmetry gives the entries that aren't listed, and all change sign in the inverted crystal.", "Each largest value is over all polarisations of the light and directions of the field. The field's sense, which isn't given, is the one that makes r positive, and its parts' signs follow that.", "A field E changes the refractive index n by −n³rE/2.", "A direction in square brackets is a lattice vector's."], "values": {"largest_r_pm_per_V": 3.85, "largest_n3r_pm_per_V": 84.6, "largest_n3r_over_the_permittivity_along_the_field_pm_per_V": 5.46, "of_the_largest_r": {"light_polarised": "along [111]", "field": "along [111]", "electrons_part_pm_per_V": 2.87, "ions_part_pm_per_V": 0.98, "clamped_permittivity_along_the_field": 15.5, "vibrations_that_give_most": [{"frequency_cm-1": 93, "part_pm_per_V": 1.94, "kinetic_energy": "61% on Se and 36% on Ca"}, {"frequency_cm-1": 318, "part_pm_per_V": -0.81, "kinetic_energy": "85% on N and 15% on Ca"}]}, "r_pm_per_V": {"r41": 3.33}, "electrons_parts_pm_per_V": {"r41": 2.49}, "ions_parts_pm_per_V": {"r41": 0.84}, "refractive_index": 2.802}, "structure": {"cell": {"a": 10.618}, "sites": [["Ca", "16e", 0.1467, 0.1467, 0.1467], ["Ca", "16e", 0.6078, 0.6078, 0.6078], ["N", "16e", 0.3759, 0.3759, 0.3759], ["Se", "4a", 0, 0, 0]], "relaxed_in": "r²SCAN", "starting_structure": "a calculated one from the Alexandria database"}, "ground_state": {"method": "r²SCAN", "program": "dft", "energy_above_hull_meV_per_atom": 82, "magnetic_order": "none"}, "notes_on_the_results": {"notes": ["The electrons' response keeps r²SCAN's own gap, which is about 1.1 eV on its k-mesh, though a mesh can miss the band edges. The cell is clamped, as above its acoustic resonances, so the part that a piezoelectric strain adds is left out.", "The product n³r is largest for about the same light and field as r.", "The ratio of n³r to the clamped permittivity along the field is largest for about the same light and field as r.", "The remaining notes are on the crystal's structure and ground state.", "At its size, the gap in r²SCAN is typically 20 to 40% too narrow, by our tests, and can be under half the real one."]}, "run_times": {"this_property": ["r²SCAN DFPT Raman tensors and χ⁽²⁾ with their ground state (13 atoms, 3×3×3 k-mesh, 5×5×5 k-mesh for the density and further k-points of its own for the field's response): 1.9 min on 16 vCPUs (Intel Xeon).", "r²SCAN DFPT Γ-point phonons, permittivity and Born charges with their ground state (13 atoms, 4×4×4 k-mesh, further k-points of its own for the field's response): 37 s on 16 vCPUs (Intel Xeon).", "Together these used 41 vCPU-minutes."]}}